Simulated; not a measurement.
{"material": "amorphous Zr₅₄La₂₇Ti₁₉ oxide", "nominal_atomic_percent": {"La": 9.42, "O": 65.1, "Ti": 6.63, "Zr": 18.85}, "how_its_cells_were_made": "The learned potential PET-MAD-S 1.6 cooled 6 melts of about 101 atoms (starting temperature 3900 to 4200 K) at 86 to 93 K/ps, with its pressure corrected to DFT's, to 45% of their starting temperature, and then to 300 K in a few ps. VASP, in r²SCAN+rVV10 without spin, then relaxed each glass's atoms and volume at 0 K. Springs kept the hot anions from pairing. So fast a quench leaves more disorder than a real glass has, and the composition may really crystallise or unmix.", "cell": "Number 5 of 6. One cell's values scatter about the glass's.", "atoms_in_the_cell": {"La": 10, "O": 65, "Ti": 6, "Zr": 19}, "structure": {"method": "A learned potential's quench, last relaxed in r²SCAN+rVV10 by our DFT code.", "cubic_cell_side_angstrom": 11.157, "positions_angstrom": {"La": [[3.27, 9.81, 1.88], [8.77, 9.53, 4.78], [9.64, 1.37, 2.6], [10.44, 9.63, 8.16], [5.29, 0.7, 4.59], [4.47, 1.65, 8.85], [10.06, 5.23, 8.49], [0.75, 7.43, 3.87], [4.1, 3.76, 0.96], [6.4, 6.85, 2.06]], "O": [[1.55, 7.86, 9.88], [6.25, 9.66, 5.26], [9.03, 3.19, 4.11], [1.63, 0.56, 2.24], [9.57, 0.8, 8.8], [7.28, 5.38, 8.37], [8.33, 2.23, 6.61], [1.8, 3.06, 1.65], [5.46, 11.14, 0.81], [9.42, 7.35, 4.33], [4.6, 6.18, 1.0], [4.8, 6.53, 3.98], [7.22, 5.37, 0.09], [9.78, 0.49, 4.74], [8.75, 10.34, 2.63], [5.04, 5.02, 9.67], [4.45, 10.38, 8.82], [10.18, 3.21, 1.0], [5.27, 5.0, 6.66], [3.3, 1.92, 10.82], [0.44, 5.93, 2.01], [6.2, 8.48, 8.7], [3.0, 3.91, 4.67], [1.86, 0.44, 9.09], [4.16, 2.04, 2.81], [7.42, 8.88, 0.39], [0.66, 2.71, 4.66], [6.49, 2.85, 8.32], [5.85, 0.4, 6.94], [10.3, 5.71, 10.94], [1.68, 9.29, 7.64], [6.75, 0.21, 9.53], [10.57, 8.6, 1.79], [6.91, 1.44, 2.97], [2.86, 0.64, 4.83], [7.17, 5.02, 4.69], [1.99, 10.32, 0.04], [5.71, 4.34, 2.76], [0.07, 5.28, 4.91], [0.16, 9.3, 5.34], [8.38, 10.15, 7.14], [5.41, 7.7, 6.49], [1.27, 5.17, 7.95], [11.09, 3.19, 7.28], [10.83, 7.33, 7.8], [7.79, 3.12, 1.59], [4.19, 8.81, 10.89], [0.53, 0.65, 6.75], [2.25, 5.14, 10.95], [6.04, 2.9, 5.06], [3.88, 9.72, 6.3], [0.46, 2.5, 10.01], [10.64, 0.42, 0.45], [8.63, 3.58, 10.02], [9.0, 4.87, 6.45], [2.57, 2.62, 7.48], [2.63, 9.01, 4.14], [5.94, 2.69, 10.97], [8.23, 0.75, 0.47], [8.56, 5.47, 2.4], [5.22, 8.93, 2.9], [2.13, 7.75, 1.24], [10.16, 8.84, 10.38], [2.23, 6.46, 5.85], [3.62, 7.16, 8.71]], "Ti": [[6.6, 1.37, 1.04], [6.65, 4.17, 9.79], [1.11, 1.87, 8.11], [7.18, 3.38, 3.37], [5.52, 9.59, 7.15], [8.71, 4.62, 0.81]], "Zr": [[9.68, 1.88, 10.44], [3.3, 6.86, 10.86], [5.51, 6.53, 8.11], [9.23, 5.41, 4.48], [1.55, 1.13, 0.2], [1.71, 7.08, 7.7], [0.22, 7.53, 0.36], [0.65, 4.46, 0.79], [7.18, 3.99, 6.65], [4.85, 4.69, 4.69], [4.56, 8.38, 4.7], [1.48, 4.37, 6.01], [10.21, 2.1, 5.75], [2.68, 9.68, 9.44], [5.99, 9.73, 10.41], [9.22, 9.82, 0.78], [2.29, 2.05, 3.48], [1.84, 10.28, 5.77], [7.69, 0.74, 7.84]]}}, "density": {"method": "The volume that VASP's r²SCAN+rVV10 gave after the learned potential's quench.", "known_error": "It was 4% from the measured density (root mean square) in 45 oxide glasses and dense films.", "g_per_cm3": 5.32}, "thermal_conductivity": {"method": "Calculated by the harmonic theory of Allen and Feldman, in r²SCAN+rVV10 without spin, by our plane-wave PAW DFT code. That relaxed the cell's atoms again at its volume, to 0.003 eV/Å, and found its force constants by perturbation theory, at 500 eV and Γ. They were interpolated to 4×4×4 wavevectors, with the long-ranged forces of the Born charges. A mode's diffusivity sums its couplings to the others by the heat flux, and we gave that sum's delta function a Gaussian's standard deviation of 1.1 meV, which is four spacings of the lower half of the modes. The modes have Bose–Einstein statistics, and the structure is frozen at every temperature. Anharmonicity, the long free paths of sound waves, any electrons' heat and a film's interfaces are left out.", "known_error": "It usually reads low, and it failed its check on films. For about 55 bulk oxide glasses at room temperature, it gave a median 0.8 of the measured value, and 0.65 to 1.1 for eight in ten. About a quarter of those were measured as diffusivities, which we multiplied by our own heat capacities. For 19 oxide and nitride films the median was 0.8 too, but that range was 0.5 to 1.6, and it predicted the changes between one laboratory's films no better than assuming none. In–Zn and In–Ga–Zn oxides read 0.45 to 0.75, and no oxide of Hf or Zr could be checked. Other temperatures are nearly unchecked, and the cold values can be much lower still, as Si₃N₄'s was at 100 K.", "at_300_k_w_per_m_k": 0.843, "along_x_y_and_z_at_300_k_w_per_m_k": [0.814, 0.819, 0.895], "by_temperature_w_per_m_k": {"100 K": 0.415, "150 K": 0.582, "200 K": 0.701, "250 K": 0.784, "300 K": 0.843, "400 K": 0.914, "500 K": 0.954, "600 K": 0.977}}, "dielectric_response": {"method": "Perturbation theory in r²SCAN+rVV10 by our DFT code, on a shifted 2×2×2 mesh, with the ions' part from the harmonic modes at Γ. One soft mode can dominate that part in a cell.", "known_error": "These weren't themselves checked against measurements. In 356 oxide cells both constants were a median 2% above those of a method in VASP, whose static constant erred by about 25% against measured oxides. That one was 1.6 to 1.8 times too high for five of nine films with much La or Zr, and only 0.4 to 0.6 of the four highest measured constants, those of Nb₂O₅, SrTa₂O₆, LaLuO₃ and a bismuth borate.", "electronic_dielectric_constant": 4.47, "static_dielectric_constant": 23.4, "mean_born_charges_e": {"La": 4.29, "O": -2.56, "Ti": 4.64, "Zr": 5.04}}, "run_times": ["r²SCAN+rVV10 relaxation, perturbation theory with a field and Allen–Feldman sums in our DFT code (100 atoms): 634 s on 16 vCPUs (AMD EPYC)."]}